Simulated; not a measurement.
{"formula": "TeSe", "space_group": "P1", "property": "point defect", "of": {"defect": "I on Se's site", "site": ["Se", "1a", 0.504, 0.23, 0.6816]}, "method": {"name": "r²SCAN+rVV10 supercell at one k-point, searched from several starting structures in PBEsol, corrected for its size, and set against HSE06's band edges", "program": "VASP 6.6.1, with our DFT code for the band edges and the permittivity, and pydefect 0.10.1 for the correction", "known_error": "Twenty donors' levels were 0.15 eV from measured ones on average, but the seven deeper than 0.1 eV were 0.4 off and the worst 1.4; formation energies were 0.5 eV off for Schottky and Frenkel pairs, nearly all in halides, and a like calculation of neutral oxygen vacancies was 0.8 eV off."}, "notes": ["Charges from +1 to −1 were calculated, in a supercell of 48 atoms whose images lie 11.5 Å apart. There, at one mean-value k-point, away from Γ, VASP relaxed 13 defect structures with PBEsol, and then, with r²SCAN+rVV10, the best at each charge that the defect held. A relaxation stops, often at its first step in the second functional, once it is predicted to gain under 4 meV more in the first or 8 meV in the second, and that gain is counted. One that runs out of steps may have up to 50 meV left. The size correction (after Kumagai and Oba) uses a static permittivity of 19 to 31 by axis. Of three sites it is on the one that is lowest at a charge of +1, by 0.12 and 0.20 eV in PBEsol. Its other charges were started only there, and on another site its levels may differ.", "I₂ is taken as no richer than at 1000 K and 1 bar, and all else is at 0 K.", "Only the nearest neighbours are listed, so longer bonds may be left out.", "The remaining notes are on the crystal's structure and ground state.", "Without spin–orbit coupling, a narrow gap in r²SCAN+rVV10 of a compound of Sb, Te, Hg or Tl can be too wide as well as too narrow.", "With spin–orbit coupling a gap in r²SCAN+rVV10 is usually too narrow, so it needn't be nearer the real one than the gap without."], "structure": {"cell": {"a": 4.314, "b": 4.361, "c": 10.986, "alpha": 89.07, "beta": 89.46, "gamma": 61.12}, "sites": [["Te", "1a", 0, 0, 0], ["Te", "1a", 0.0043, 0.9924, 0.5149], ["Te", "1a", 0.7362, 0.7229, 0.336], ["Se", "1a", 0.5047, 0.2229, 0.1666], ["Se", "1a", 0.504, 0.23, 0.6816], ["Se", "1a", 0.7339, 0.7725, 0.8357]], "relaxed_in": "r²SCAN+rVV10", "starting_structure": "a calculated one from the Materials Project"}, "values": {"host_band_gap_eV": 1.02, "stable_charges": [1, -1], "transition_levels": [{"charges": "+1/-1", "above_valence_band_eV": 0.84, "below_conduction_band_eV": 0.17}], "formation_energy_with_fermi_level_at_valence_band_top_eV": {"+1": 1.03, "-1": 2.71}, "formation_energy_with_fermi_level_in_mid_gap_eV": 1.54, "growth_for_these_energies": {"favours_the_defect": "most", "chemical_potentials_from_elements_at_0_K_eV": {"I": -1.06, "Se": -0.01}, "in_equilibrium_with": ["I₂ gas at 1000 K and 1 bar", "solid Te₂Se from our own calculations", "solid TeSe₂ from the Materials Project"]}}, "ground_state": {"method": "r²SCAN+rVV10", "program": "our DFT code", "energy_above_hull_meV_per_atom": 2, "magnetic_order": "none"}, "notes_on_the_results": {"notes": ["Aligned by the mean electrostatic potential, HSE06's valence-band top lies 0.19 eV below r²SCAN+rVV10's, and its conduction-band bottom 0.20 eV above r²SCAN+rVV10's, whose gap is 0.63 eV with the supercell's settings. These values leave out spin–orbit coupling, which narrows the ground state's gap by 0.14 eV. Unless it is said below, a deep level stays put while those edges move, so its depth changes by that edge's shift.", "The level (+1/−1) takes more than one electron at once (negative U), and there the charge 0 lies 0.17 eV higher by a hydrogen-like estimate.", "At a charge of +1, it has 1 Se at 2.89 Å and 2 Te at 3.06 to 3.48 Å, where Se had 1 Se at 2.42 Å and 2 Te at 2.63 to 3.37 Å. At a charge of −1, it has 2 Te at 2.89 to 3.38 Å and 2 Se at 3.38 to 3.49 Å, where Se had 2 Se at 2.42 to 3.45 Å and 2 Te at 2.63 to 3.37 Å, and one Se atom has moved 1.0 Å away from the defect's site.", "These energies put the crystal 2 meV per atom above its competing phases of other formulas, which is within the functional's error, so it is taken as level with them, which narrows the chemical potentials' range or fixes them."]}, "run_times": {"this_property": ["Our DFT code, r²SCAN single point, 2 runs (6 atoms): 10 s (50 k-points) and 26 s (252 k-points) on 4 vCPUs (Intel Xeon).", "Our DFT code, r²SCAN single point with band energies, 5 runs (6 atoms): from 14 s (140 k-points, bands at 15 k-points) to 56 s (140 k-points, bands at 370 k-points) on 4 vCPUs, summing to 2.3 min.", "Our DFT code, r²SCAN single point with band energies (6 atoms, 140 k-points, bands at 15 k-points): 5 s on 16 vCPUs (AMD EPYC).", "Our DFT code, HSE06 single point with band energies (6 atoms, 96 k-points, bands at 7 k-points): 4.0 min on 16 vCPUs (AMD EPYC).", "Our DFT code, r²SCAN DFPT Γ-point phonons, permittivity and Born charges with their ground state (6 atoms, 252 k-points, further k-points of its own for the field's response): 3.2 min on 16 vCPUs (AMD EPYC).", "pydefect, finite-size charge corrections, 12 runs: 2 to 3 s each on 4 vCPUs (AMD EPYC), summing to 26 s.", "Its runs, timed or not, include those on the perfect crystal, and any on an element, but not those behind its hull of competing phases."]}}